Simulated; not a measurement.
{"reaction": "[Hg(H₂O)₆]²⁺ + C₃H₂O₄²⁻ ⇌ [Hg(C₃H₃O₄)(OH)(H₂O)₂] + 3 H₂O", "what": "Binding of C₃H₂O₄²⁻, to give Hg(II) with 1 × malonate, at a net charge of 0", "ligand": {"name": "malonate", "as_a_neutral_molecule": "C₃H₄O₄", "SMILES_without_its_movable_protons,_and_with_its_donors_numbered": "[O-:1]C(=[O:2])CC([O-:3])=[O:4]"}, "about": "An equilibrium in water at 25 °C and infinite dilution, of the sort that decides what wet etches, cleans and polishes dissolve and keep in solution. A complex here has one central atom, and is given in its lowest form found, with whatever number of bound waters that has. Ions and ligands are crossed to fill series, so many of these species would really precipitate, polymerise or react further, or form too slowly to be seen, and none of that is considered.", "series": ["Binding of C₃H₂O₄²⁻, to give M(II) with 1 × malonate, at a net charge of 0", "Binding of L, with a charge of −2, to give Hg(II) with 1 × L, at a net charge of 0", "Binding of C₃H₂O₄²⁻, to give Hg(II) with n × malonate, at a net charge of +2 − 2n"], "method": {"solvent": "There are two models of the water, both inside a continuum. The fuller one gives each solute 12 explicit outer waters, beyond any that are bound to its centre. The other has no outer waters. The continuum has no hydrogen bonds, and hydrates small or highly charged ions too weakly, so without outer waters a reaction that neutralises charge is often too favourable by many powers of ten.", "structures": "The learned potential OrbMol-v2, with a cheap continuum and corrections from DFT, searched the number of bound waters, the donors, the protons' places, the shape and the conformation. The lowest forms were then relaxed in B3LYP-D4 by PySCF, in C-PCM water with SMD's radii, with def2-SVP on H to F, def2-TZVP on heavier atoms (less the main groups' f functions), and diffuse functions on N, chalcogens and halogens. They were ranked by their free energy in ωB97M-V, the main method, less 8 kJ/mol for each bound water, which is our estimate of its gain from outer waters. The lowest was given outer waters, as were any close second and any likely form with one or two more bound waters, which may last only among outer ones. The lowest of those was then taken, by that method and the potential's vibrations, or by DFT's own where those were in doubt. It's used in every method. The model with no outer waters uses the form from which that cluster was begun, which needn't be its own lowest. Except under its clusters, a species is described below as it is with no outer waters.", "outer_waters": "The learned potential searched about 250 arrangements of the outer waters on that form, and B3LYP-D4 relaxed the whole of the likeliest cluster in which the solute keeps its protons and ligands. Its vibrations are from one-sided differences of DFT's forces, less the potential's estimate of their anharmonic error. A solute X has the chemical potential of X(H₂O)₁₂, less that of (H₂O)₁₂ at a twelfth of the liquid's concentration. One minimum so stands for the liquid's many arrangements. Bound waters may come off as it relaxes, which leaves more than 12 outer ones, and those further ones are subtracted at water's own chemical potential. The solute's conformation isn't searched again among the waters, so it may keep an inner hydrogen bond that they would really open. A free ligand, or an ion with only water's ligands, usually has the mean of two or three independent searches. Any CCSD(T) value with outer waters is ωB97M-V's, plus what CCSD(T) changes in the reaction without them, in which each proton is for this counted as H₃O⁺ less H₂O. There is none if a species has another form among the waters.", "free_energies": "All methods share the terms for nuclear motion: a rigid rotor with B3LYP-D4's unscaled harmonic vibrations, from differences of its forces, with Grimme's free-rotor entropy for modes under about 100 cm⁻¹. Small imaginary wavenumbers, which waters' nearly free turns often give, count as real. The terms include the spin's multiplicity and the symmetry number, which for a complex and its clusters is that of its donors on the nearest ideal polyhedron, halved if it's chiral and its ligand isn't. A linear complex has the whole molecule's, if that is larger. Other forms, conformers and orbital degeneracy aren't counted. Solutes are at 1 mol/L, and water is the pure liquid.", "energies": "Final energies are single points by PySCF, in the def2-TZVPD basis with density fitting, in SMD's continuum of water at 25 °C, with SMD18's radii for Br and I and at least 2 Å for each metal. Elements past Kr have def2's scalar-relativistic core potentials, and there is no other relativity, no spin–orbit coupling and no counterpoise correction. The second continuum is C-PCM, with 1.2 times the van der Waals radii (1.32 Å for H, and at least 2.4 Å for metals) and no surface tensions. The values in a vacuum are on the same structures. There most ions with two or more negative charges don't bind their last electrons, which only the basis holds in. CCSD(T) is a composite estimate of its basis limit in a vacuum, with ωB97M-V's solvation energy added: Hartree–Fock in quadruple zeta, MP2's correlation extrapolated from triple and quadruple zeta (both by PySCF), and Psi4's DLPNO-CCSD(T) less its local MP2 in triple zeta, with its normal cut-offs, but for a tight one on pairs and looser ones on triples. The bases are jun-cc-pV(n+d)Z for H, B to F and Al to Cl, cc-pwCVnZ for the d block, and aug-cc-pwCVnZ less its highest diffuse shell for the heavier p block, with core potentials from Cu on. The d block's outer cores and the heavier p block's d shells are correlated, and other cores are frozen. On 14 small reactions of ours, the local approximation was 0.014 eV (0.6% of their mean size) from canonical CCSD(T) on average, and at most 0.04 eV (3%), and bound every complex a little too weakly.", "water": "With outer waters, a water molecule's chemical potential is the step from (H₂O)₁₂ to (H₂O)₁₃, by the means of about 16 searches of each. Without them, it's that of one molecule in the continuum, at 55.34 mol/L.", "properties": "Charges, spins and Wiberg's bond orders are of ωB97M-V's orbitals in SMD, in intrinsic atomic orbitals that are built on the free atoms' Hartree–Fock orbitals. The frontier levels are that calculation's too, where the lowest empty one is often a diffuse state, and the dipole is about the centre of mass.", "tests": "Of 464 species that were searched again with twice the starts, 13 came out over 14 kJ/mol lower with outer waters, which is 2.5 powers of ten in a constant, and 13 as much higher. The largest fall was 25 kJ/mol. Of 925 searches of outer waters on ions that had several, 1 ended over 25 kJ/mol above their middle one, or the lower of two. Such a stray is left out, but wouldn't be noticed in a complex with a ligand, which nearly always has only one. In 189 reactions with no outer waters, ωB97M-V/def2-QZVPPD was 2.9 kJ/mol from the main method on average (4.2% of their free energies' mean size). In 189 reactions with no outer waters, ωB97M-V by Psi4 was 0.9 kJ/mol from the main method on average (1.3% of their free energies' mean size).", "runs": "The runs below include those on rival forms, whose warnings needn't apply to the forms that are used."}, "results": [{"model": "with 12 outer waters", "equation": "[Hg(H₂O)₆]²⁺ + C₃H₂O₄²⁻ ⇌ [Hg(C₃H₃O₄)(OH)(H₂O)₂] + 3 H₂O", "known_error": "Against 553 binding constants that were measured, or follow from measured constants, ωB97M-V's values with 12 outer waters were 2.5 powers of ten off on average (50% of their mean size), with a mean error of +1.8. The other methods' average misses were: PBE0-D3(BJ) 3.3, r²SCAN-D4 2.9, CCSD(T) 2.5 (on 131). Between like-charged cases that differ only in the ion or the ligand, the 2741 changes were off by 67% of their measured mean size, and 92% of the 1754 of a power of ten or more had the right sign. Within one oxidation state, the 2708 changes were off by 67% of their measured mean size, and 92% of the 1736 of a power of ten or more had the right sign. The check of ωB97M-V, whose marks were 2 powers of ten, 50% and 85%, was missed. For the 172 with a ligand that we class, like this one, as binding by two donors, the mean error was +2.3, with a standard deviation of 1.8. For the 77 with this case's charges, the mean error was +2.1, with a standard deviation of 2.1. For the 16 with this ion, the mean error was +0.4, with a standard deviation of 3.3. For the 6 with this ligand, the mean error was +1.2, with a standard deviation of 2.1.", "scatter": "Independent searches of one solute's outer waters scatter by about 6 kJ/mol, which here is a standard deviation of about 1.4 in the value.", "log₁₀ K of binding": {"ωB97M-V": 2.2, "PBE0-D3(BJ)": 6.2, "r²SCAN-D4": 4.9, "CCSD(T)": 8.8}, "agreement": "The 4 methods agree in sign, and span 6.6, or 300% of ωB97M-V's value. They share the structures and the model of the water, whose errors aren't in that spread."}, {"model": "with no outer waters", "equation": "[Hg(H₂O)₆]²⁺ + C₃H₂O₄²⁻ ⇌ [Hg(C₃H₃O₄)(OH)(H₂O)₂] + 3 H₂O", "known_error": "Against 553 binding constants that were measured, or follow from measured constants, ωB97M-V's values with no outer waters were 9.3 powers of ten off on average (185% of their mean size), with a mean error of +9.3. The other methods' average misses were: PBE0-D3(BJ) 10.0, r²SCAN-D4 10.1, LC-ωPBE-D3(BJ) 10.4, CCSD(T) 9.1 (on 188). Between like-charged cases that differ only in the ion or the ligand, the 2741 changes were off by 121% of their measured mean size, and 93% of the 1754 of a power of ten or more had the right sign. Within one oxidation state, the 2708 changes were off by 120% of their measured mean size, and 93% of the 1736 of a power of ten or more had the right sign. The check of ωB97M-V, whose marks were 2 powers of ten, 50% and 85%, was missed. For the 172 with a ligand that we class, like this one, as binding by two donors, the mean error was +9.8, with a standard deviation of 4.6. For the 77 with this case's charges, the mean error was +10.2, with a standard deviation of 3.4. For the 16 with this ion, the mean error was +5.6, with a standard deviation of 5.1. For the 6 with this ligand, the mean error was +11.8, with a standard deviation of 3.9.", "log₁₀ K of binding": {"ωB97M-V": 16.5, "PBE0-D3(BJ)": 19.2, "r²SCAN-D4": 19.0, "LC-ωPBE-D3(BJ)": 18.3, "CCSD(T)": 23.1}, "agreement": "The 5 methods agree in sign, and span 6.6, or 40% of ωB97M-V's value. They share the structures and the model of the water, whose errors aren't in that spread.", "in_another_continuum": {"ωB97M-V in C-PCM": 25.8}}], "free_energy's_parts_kJ_per_mol": {"ωB97M-V energy in a vacuum": -1672.9, "ωB97M-V SMD solvation": 1611.0, "B3LYP-D4 nuclear motion, with spin and symmetry": -32.5, "total with no outer waters": -94.4, "ωB97M-V change to the model with outer waters": 81.6, "total with 12 outer waters": -12.8}, "second_search": {"about": "The species were searched again, with twice the starts and other random numbers, and their outer waters once more. The record's other values are the first search's.", "equation": "[Hg(H₂O)₇]²⁺ + C₃H₂O₄²⁻ ⇌ [Hg(C₃H₃O₄)(OH)(H₂O)₂] + 4 H₂O", "ωB97M-V's log₁₀ K of binding": {"with 12 outer waters": 1.4, "with no outer waters": 18.0}, "ωB97M-V_free_energy_above_the_first_search's_form_with_no_outer_waters_kJ_per_mol": {"[Hg(H₂O)₆]²⁺": 2.8, "C₃H₂O₄²⁻": -1.2, "[Hg(C₃H₃O₄)(OH)(H₂O)₂]": -6.6}}, "species": [{"species": "[Hg(H₂O)₆]²⁺", "spin": "singlet", "coordination_number": 6, "shape": "octahedral", "bonds_to_the_centre": [{"donor": "H₂O", "B3LYP-D4_lengths_Å": [2.402, 2.407, 2.409, 2.412, 2.415, 2.415], "ωB97M-V_bond_orders": [0.13, 0.12, 0.12, 0.12, 0.12, 0.12]}], "ωB97M-V_charges_e": {"Hg": 1.53, "H₂O, on average": 0.08}, "most_positive_proton": {"on": "O", "ωB97M-V_charge_e": 0.434, "B3LYP-D4_bond_length_Å": 0.972}, "ωB97M-V_levels_eV": {"highest filled": -11.367, "lowest empty": -0.404}, "ωB97M-V_dipole_D": 6.81, "ωB97M-V_SMD_solvation_energy_kJ_per_mol": -915.9, "CCSD_T1_diagnostic": 0.012, "B3LYP-D4_zero_point_energy_kJ_per_mol": 376.8, "B3LYP-D4_symmetric_stretch_of_the_bonds_to_the_centre_cm⁻¹": 297, "symmetry_number": 24, "searched": {"relaxations by the learned potential": 264, "constitutions ranked by DFT": 12, "forms that DFT began to relax": 9}, "other_forms": [{"form": "[Hg(H₂O)₇]²⁺", "spin": "singlet", "shape": "capped octahedral", "donors": {"H₂O": 7}, "free_energy_above_it_with_no_outer_waters_kJ_per_mol": {"ωB97M-V": 3.3, "PBE0-D3(BJ)": 9.0, "r²SCAN-D4": 0.2, "LC-ωPBE-D3(BJ)": 9.9}}, {"form": "[Hg(H₂O)₅]²⁺", "spin": "singlet", "shape": "trigonal bipyramidal", "donors": {"H₂O": 5}, "free_energy_above_it_with_no_outer_waters_kJ_per_mol": {"ωB97M-V": 6.7, "PBE0-D3(BJ)": 5.3, "r²SCAN-D4": 10.8, "LC-ωPBE-D3(BJ)": 2.3}}], "forms_compared_with_outer_waters": {"about": "Each is from its own search, and as DFT left it. Their free energies are by ωB97M-V and the learned potential's vibrations, and are unsure by about 10 kJ/mol. ", "forms": [{"form": "[Hg(H₂O)₆]²⁺", "spin": "singlet", "shape": "octahedral", "donors": {"H₂O": 6}, "free_energy_kJ_per_mol": 0}, {"form": "[Hg(H₂O)₇]²⁺", "spin": "singlet", "shape": "capped octahedral", "donors": {"H₂O": 7}, "free_energy_kJ_per_mol": 2}]}, "its_clusters_with_outer_waters": [{"hydrogen_bonds_given_to_the_outer_waters": 11, "hydrogen_bonds_taken_from_them": 4, "ωB97M-V_charge_on_them_e": 0.54, "B3LYP-D4_bonds_to_the_centre_Å": {"H₂O": [2.386, 2.406, 2.412, 2.422, 2.432, 2.455]}, "ωB97M-V_chemical_potential_less_that_with_no_outer_waters_kJ_per_mol": -19.4}, {"hydrogen_bonds_given_to_the_outer_waters": 11, "hydrogen_bonds_taken_from_them": 3, "ωB97M-V_charge_on_them_e": 0.63, "B3LYP-D4_bonds_to_the_centre_Å": {"H₂O": [2.362, 2.407, 2.408, 2.448, 2.449, 2.476]}, "ωB97M-V_chemical_potential_less_that_with_no_outer_waters_kJ_per_mol": -22.4}]}, {"species": "C₃H₂O₄²⁻", "spin": "singlet", "ωB97M-V_most_negative_donor's_charge_e": -0.79, "ωB97M-V_levels_eV": {"highest filled": -9.178, "lowest empty": 1.145}, "ωB97M-V_dipole_D": 4.65, "ωB97M-V_SMD_solvation_energy_kJ_per_mol": -908.0, "CCSD_T1_diagnostic": 0.0183, "B3LYP-D4_zero_point_energy_kJ_per_mol": 134.9, "symmetry_number": 1, "searched": {"relaxations by the learned potential": 176, "constitutions ranked by DFT": 1, "forms that DFT began to relax": 2}, "its_clusters_with_outer_waters": [{"hydrogen_bonds_given_to_the_outer_waters": 0, "hydrogen_bonds_taken_from_them": 9, "ωB97M-V_charge_on_them_e": -0.65, "ωB97M-V_chemical_potential_less_that_with_no_outer_waters_kJ_per_mol": -29.5}, {"hydrogen_bonds_given_to_the_outer_waters": 0, "hydrogen_bonds_taken_from_them": 9, "ωB97M-V_charge_on_them_e": -0.65, "ωB97M-V_chemical_potential_less_that_with_no_outer_waters_kJ_per_mol": -34.2}, {"hydrogen_bonds_given_to_the_outer_waters": 0, "hydrogen_bonds_taken_from_them": 9, "ωB97M-V_charge_on_them_e": -0.63, "ωB97M-V_chemical_potential_less_that_with_no_outer_waters_kJ_per_mol": -34.3}]}, {"species": "[Hg(C₃H₃O₄)(OH)(H₂O)₂]", "spin": "singlet", "coordination_number": 4, "shape": "distorted seesaw", "opposite_each_other": ["OH and carboxyl O of C₃H₃O₄"], "bonds_to_the_centre": [{"donor": "carboxyl O of C₃H₃O₄", "B3LYP-D4_lengths_Å": [2.074], "ωB97M-V_bond_orders": [0.32]}, {"donor": "OH", "B3LYP-D4_lengths_Å": [2.016], "ωB97M-V_bond_orders": [0.47]}, {"donor": "H₂O", "B3LYP-D4_lengths_Å": [2.718, 2.815], "ωB97M-V_bond_orders": ["under 0.03", "under 0.03"]}], "ωB97M-V_charges_e": {"Hg": 1.36, "C₃H₃O₄": -0.7, "OH": -0.65, "H₂O, on average": -0.01}, "the_ligands'_movable_protons_are_on": {"carboxyl O": 1}, "most_positive_proton": {"on": "O", "ωB97M-V_charge_e": 0.434, "B3LYP-D4_bond_length_Å": 0.977}, "ωB97M-V_levels_eV": {"highest filled": -10.533, "lowest empty": 0.295}, "ωB97M-V_dipole_D": 8.65, "ωB97M-V_SMD_solvation_energy_kJ_per_mol": -120.5, "CCSD_T1_diagnostic": 0.0161, "B3LYP-D4_zero_point_energy_kJ_per_mol": 328.3, "symmetry_number": 1, "searched": {"relaxations by the learned potential": 220, "constitutions ranked by DFT": 27, "forms that DFT began to relax": 9}, "other_forms": [{"form": "[Hg(C₃H₃O₄)(OH)(H₂O)]", "spin": "singlet", "shape": "T-shaped", "donors": {"carboxyl O of C₃H₃O₄": 1, "H₂O": 1, "OH": 1}, "the_ligands'_movable_protons_are_on": {"carboxyl O": 1}, "free_energy_above_it_with_no_outer_waters_kJ_per_mol": {"ωB97M-V": -7.1, "PBE0-D3(BJ)": -9.6, "r²SCAN-D4": -5.8, "LC-ωPBE-D3(BJ)": -10.4}}, {"form": "[Hg(C₃H₃O₄)(OH)]", "spin": "singlet", "shape": "linear", "donors": {"carboxyl O of C₃H₃O₄": 1, "OH": 1}, "the_ligands'_movable_protons_are_on": {"carboxyl O": 1}, "free_energy_above_it_with_no_outer_waters_kJ_per_mol": {"ωB97M-V": -13.7, "PBE0-D3(BJ)": -18.5, "r²SCAN-D4": -10.2, "LC-ωPBE-D3(BJ)": -21.2}}], "B3LYP-D4_harmonic_wavenumbers_cm⁻¹": "24 32 41 48 55 66 86 96 105 109 122 128 144 149 218 220 256 274 290 364 405 479 510 550 582 597 622 696 796 913 918 959 980 1168 1178 1272 1357 1387 1402 1576 1601 1664 1735 3080 3140 3607 3688 3763 3776 3822 3844", "B3LYP-D4_atoms_Å": "Hg 0.000 0.000 0.000; O -0.988 -0.397 -1.780; C -1.726 0.568 -2.242; O -1.701 1.727 -1.829; C -2.688 0.128 -3.332; C -3.884 -0.584 -2.743; O -4.741 -0.981 -3.679; O -4.073 -0.779 -1.554; H -2.195 -0.560 -4.035; H -3.050 0.996 -3.901; O 1.034 0.327 1.699; O -0.150 -2.691 0.356; O -2.648 -0.299 0.909; H -5.505 -1.425 -3.264; H 1.357 1.242 1.664; H -0.534 -3.029 -0.468; H 0.741 -3.072 0.382; H -2.639 -1.152 1.368; H -3.107 -0.478 0.064", "forms_compared_with_outer_waters": {"about": "Each is from its own search, and as DFT left it. Their free energies are by ωB97M-V and the learned potential's vibrations, and are unsure by about 10 kJ/mol. ", "forms": [{"form": "[Hg(C₃H₃O₄)(OH)(H₂O)₂]", "spin": "singlet", "shape": "seesaw", "donors": {"carboxyl O of C₃H₃O₄": 1, "OH": 1, "H₂O": 2}, "the_ligands'_movable_protons_are_on": {"carboxyl O": 1}, "free_energy_kJ_per_mol": 0}, {"form": "[Hg(C₃H₃O₄)(OH)(H₂O)₃]", "spin": "singlet", "shape": "square pyramidal", "donors": {"carboxyl O of C₃H₃O₄": 1, "OH": 1, "H₂O": 3}, "the_ligands'_movable_protons_are_on": {"carboxyl O": 1}, "free_energy_kJ_per_mol": 19}]}, "its_clusters_with_outer_waters": [{"hydrogen_bonds_given_to_the_outer_waters": 5, "hydrogen_bonds_taken_from_them": 5, "ωB97M-V_charge_on_them_e": 0.05, "B3LYP-D4_bonds_to_the_centre_Å": {"carboxyl O of C₃H₃O₄": [2.072], "OH": [2.033], "H₂O": [2.701, 2.747]}, "ωB97M-V_chemical_potential_less_that_with_no_outer_waters_kJ_per_mol": 0.9}], "the_first_cluster's_B3LYP-D4_atoms_Å": "Hg 0.000 0.000 0.000; O -0.909 -0.029 -1.862; C -1.501 1.032 -2.318; O -1.289 2.185 -1.937; C -2.529 0.714 -3.393; C -3.563 -0.267 -2.880; O -4.003 -1.107 -3.776; O -3.967 -0.237 -1.714; H -2.025 0.296 -4.276; H -3.053 1.632 -3.696; O 0.893 -0.032 1.826; O 1.087 -2.339 -0.803; O -2.628 0.380 0.706; H -4.736 -1.749 -3.416; H 1.505 0.742 1.819; H 0.321 -2.812 -1.211; H 1.183 -2.691 0.104; H -2.811 -0.321 1.380; H -3.144 0.176 -0.098; O -1.296 -3.540 2.327; H -1.323 -4.229 3.007; H -0.344 -3.273 2.251; O -4.931 -2.437 -0.352; H -5.501 -2.181 0.388; H -4.614 -1.593 -0.748; O -1.090 -3.481 -2.036; H -1.716 -3.730 -1.303; H -0.903 -4.311 -2.499; O 2.268 2.350 1.453; H 1.468 2.750 1.027; H 2.436 2.895 2.236; O -5.776 -2.767 -2.980; H -6.679 -2.396 -3.136; H -5.663 -2.800 -2.004; O -2.804 -1.270 2.854; H -2.166 -0.647 3.280; H -2.282 -2.090 2.698; O -2.043 2.628 2.056; H -2.393 1.879 1.507; H -2.798 3.210 2.227; O -0.016 3.374 0.313; H -0.345 2.955 -0.509; H -0.733 3.200 0.966; O -0.944 0.608 3.737; H -0.250 0.362 3.072; H -1.360 1.401 3.340; O 1.262 -2.677 2.000; H 1.978 -2.990 2.573; H 1.268 -1.683 2.053; O -2.736 -4.095 0.015; H -3.508 -3.485 -0.010; H -2.242 -3.884 0.840; O -8.246 -1.703 -3.536; H -8.408 -0.869 -3.067; H -8.988 -2.273 -3.278"}], "run_times": ["a search by a learned potential (OrbMol-v2, with a cheap continuum), with single points by B3LYP-D4 in C-PCM water in PySCF, 3 runs (3 to 19 atoms): 18 to 191 s each on 8 vCPUs (AMD EPYC).", "relaxation of the likeliest forms by B3LYP-D4 in C-PCM water, in PySCF, 7 runs (19 to 25 atoms): 184 to 1,145 s each on 8 vCPUs (AMD EPYC, Intel Xeon).", "a search by a learned potential (OrbMol-v2, with a cheap continuum), with single points and forces by B3LYP-D4 in C-PCM water in PySCF (22 atoms): 355 s on 8 vCPUs (AMD EPYC).", "relaxation of the likeliest forms by B3LYP-D4 in C-PCM water, in PySCF, 3 runs (3 to 9 atoms): 17 to 71 s each on 4 vCPUs (AMD EPYC).", "vibrations by B3LYP-D4 in C-PCM water, in PySCF, 3 runs (3 to 9 atoms): 5 to 140 s each on 4 vCPUs (AMD EPYC).", "def2-TZVPD single points in PySCF, in four functionals in SMD water, and in ωB97M-V also in C-PCM and a vacuum, 21 runs (3 to 22 atoms): 11 to 777 s each on 4 vCPUs (AMD EPYC, Intel Xeon).", "vibrations by B3LYP-D4 in C-PCM water, in PySCF, 13 runs (13 to 22 atoms): 142 to 547 s each on 16 vCPUs (AMD EPYC, Intel Xeon).", "a search of outer waters by a learned potential (OrbMol-v2, with a cheap continuum), 16 runs (45 to 61 atoms): 606 to 1,256 s each on 32 vCPUs (AMD EPYC, Intel Xeon).", "relaxation with outer waters by B3LYP-D4 in C-PCM water, in PySCF, 15 runs (45 to 58 atoms): 413 to 2,728 s each on 16 vCPUs (AMD EPYC, Intel Xeon).", "def2-TZVPD single points in PySCF, in three functionals in SMD water, 8 runs (52 to 61 atoms): 662 to 1,325 s each on 32 vCPUs (AMD EPYC).", "def2-TZVPD single points in PySCF, in three functionals in SMD water, 8 runs (45 to 55 atoms): 601 to 1,206 s each on 16 vCPUs (AMD EPYC, Intel Xeon).", "vibrations with outer waters by B3LYP-D4 in C-PCM water, in PySCF, 15 runs (45 to 61 atoms): 1,426 to 2,951 s each on 32 vCPUs (AMD EPYC, Intel Xeon).", "a search by a learned potential (OrbMol-v2, with a cheap continuum), with single points and forces by B3LYP-D4 in C-PCM water in PySCF, 3 runs (22 to 25 atoms): 226 to 979 s each on 16 vCPUs (AMD EPYC, Intel Xeon).", "def2-TZVPD single points in PySCF, in four functionals in SMD water, and in ωB97M-V also in C-PCM and a vacuum, 2 runs (25 atoms): 552 to 613 s each on 8 vCPUs (Intel Xeon).", "a search for forms with more bound waters by a learned potential (OrbMol-v2, with a cheap continuum), with single points by B3LYP-D4 in C-PCM water in PySCF, 2 runs (25 atoms): 96 to 103 s each on 8 vCPUs (Intel Xeon).", "a search by a learned potential (OrbMol-v2, with a cheap continuum), with single points by B3LYP-D4 in C-PCM water in PySCF (9 atoms): 65 s on 16 vCPUs (AMD EPYC).", "relaxation with outer waters by B3LYP-D4 in C-PCM water, in PySCF (61 atoms): 2,528 s on 32 vCPUs (AMD EPYC)."]}